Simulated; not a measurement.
{"formula": "SrTeS3", "space_group": "Pna2_1", "property": "refractive index and optical absorption", "method": {"name": "r²SCAN+rVV10 by independent particles, moved to HSE06's gap, without excitons, local fields, phonons or spin–orbit coupling", "program": "dft", "known_error": "In our tests on 54 crystals with direct gaps over 1.2 eV, it missed the refractive index measured below the gap by 3% on average, while Abbe numbers were about a quarter too high, and absorption near the edge was often only half the measured."}, "notes": ["Local fields, which are strong in a molecule or a molecular ion, would lower the index most along its bonds, and can halve the birefringence. If p, d or f levels of Te form a band edge, spin–orbit coupling mixes them, which can shrink the spread between polarisations.", "The onsets share the error of HSE06's gap. In our tests on 150 semiconductors to which it gave 1 to 4 eV, HSE06 missed the measured gap by 0.3 eV on average, and was up to about 1 eV too narrow in ionic ones.", "The remaining notes are on the crystal's structure and ground state.", "The gap in r²SCAN+rVV10 is typically 20 to 30% too narrow, by our tests."], "caution": "Some of these results are doubtful; see the notes after them.", "values": {"refractive_index_at_long_wavelengths": 2.64, "electronic_permittivity": 6.98, "refractive_index_at_589_nm": 3.08, "refractive_index_at_589_nm_by_polarisation": {"along a": 3.12, "along b": 3.11, "along c": 3.01}, "birefringence_at_long_wavelengths": 0.011, "birefringence_at_589_nm": 0.109, "abbe_number": null, "onset_of_direct_absorption_at_1_per_μm_eV": 2.1, "onset_above_band_gap_eV": 0.08, "onset_of_direct_absorption_at_10_per_μm_eV": 2.66, "direct_absorption_at_589_nm_per_μm": 1.1, "efficiency_of_an_ideal_solar_cell_0.5_μm_thick_by_direct_absorption_percent": 20.2}, "structure": {"cell": {"a": 7.684, "b": 6.912, "c": 10.045}, "sites": [["Sr", "4a", 0.1056, 0.0414, 0], ["Te", "4a", 0.04, 0.5381, 0.214], ["S", "4a", 0.0368, 0.3576, 0.4965], ["S", "4a", 0.1714, 0.8205, 0.3036], ["S", "4a", 0.2058, 0.8431, 0.6833]], "relaxed_in": "r²SCAN+rVV10", "starting_structure": "a calculated one from the Alexandria database"}, "ground_state": {"method": "r²SCAN+rVV10", "program": "dft", "energy_above_hull_meV_per_atom": 25, "magnetic_order": "none"}, "notes_on_the_results": {"notes": ["Every transition is moved up by 0.44 eV, which makes the least direct gap 2.01 eV, as in HSE06. That is also its band gap.", "The transition across r²SCAN+rVV10's least direct gap, at Γ, is allowed: its Kane energy 2|p|²/m is 1.46 eV, as a mean over polarisations (0.00 along a, 4.4 along b and 0.00 along c). Another strong transition lies only 0.15 eV higher, and isn't counted.", "Some polarisation reaches 1 per μm at 2.02 eV, and at 2.46 eV all of them do, a spread of 0.44 eV. By axis, it is first reached at 2.15 eV along a, 2.02 eV along b and 2.46 eV along c.", "Up to 9 eV, the mean ε₂, smoothed, has peaks of 7.7 at 3.4 eV and 7.9 at 6.6 eV.", "Light of 589 nm lies above the direct gap, so the index there is the real part of a complex one, which we haven't tested and which can change fast with the wavelength. The mean index rises by 0.3892 from 656 to 486 nm, for an Abbe number of 5.3, which doesn't count, since the crystal absorbs at or near those wavelengths.", "Sunlight (AM1.5G) offers 14.3 mA/cm² above the band gap of 2.01 eV, of which a film 500 nm thick on a mirror, with no reflection at its front, absorbs 12.8. With only the radiative loss of a perfect absorber with that gap, a film's efficiency would be 20.2%.", "Spin–orbit coupling, which is left out, narrows the least direct gap by 0.08 eV, and may move the onsets by as much.", "The remaining notes are on the crystal's structure and ground state.", "The crystal lies 25 meV per atom above another structure of this formula, one built by analogy with a form of SrSnS₃, in space group P2_12_12_1."]}, "run_times": {"this_property": ["HSE06 single point with band energies (20 atoms, 24 k-points, bands at 3 k-points): 43 s on 32 vCPUs (AMD EPYC).", "r²SCAN+rVV10 single point with independent-particle optics, 2 runs (20 atoms, 36 k-points): 61 s (1 k-point for the optics, 56 empty bands) and 16 min (116 empty bands) on 4 vCPUs (AMD EPYC).", "Together these used 93 vCPU-minutes."]}}